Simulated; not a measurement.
{"formula": "Cu2MgMn3O8", "space_group": "P4_332", "property": "dielectric response", "method": {"name": "PBEsol+U (U = 7 eV on Cu and 3.9 eV on Mn) perturbation theory, at 0 K, in its magnetic order", "program": "dft", "known_error": "In our tests of PBEsol on magnetic insulators, nearly all with a U, the electronic permittivity was typically 17% above the measured one (17 crystals, whose mean errors ran from 5 to 40%), and the static one typically 15% off, mostly too high, and at worst by about 43% (19, many measured at room temperature)."}, "notes": ["The indices and the reflectance, at normal incidence, hold well below the gap and above the vibrations, and the polarisability is by Clausius and Mossotti's relation.", "Tensors have x along a and y in the plane of a and b, and a Born tensor is that of the atom at its site's listed position, with a row for each direction of the field. An element's sites are numbered in the structure's order.", "The listed frequencies are harmonic, at Γ and transverse, with each degenerate set given once. Stability away from Γ wasn't calculated.", "The remaining notes are on the crystal's structure and ground state.", "r²SCAN binds monovalent Cu in oxides too weakly against divalent Cu and the metal, by about 0.1 eV for each Cu atom in our test against measurement. So it makes Cu₂O unstable against CuO and Cu, though the real one is stable.", "r²SCAN+U can choose the wrong magnetic order, or give one to a crystal that really has none."], "caution": "Some of these results are doubtful; see the notes after them.", "values": {"static_permittivity": 13.6, "electronic_permittivity": 8.47, "ionic_permittivity": 5.14, "refractive_index": 2.91, "principal_refractive_indices": [2.911, 2.911, 2.911], "birefringence": 0.0, "reflectance_below_the_gap": 0.239, "electronic_polarisability_Å3_per_formula_unit": 24.5, "static_permittivity_tensor": [[13.6, 0, 0], [0, 13.6, 0], [0, 0, 13.6]], "electronic_permittivity_tensor": [[8.47, 0, 0], [0, 8.47, 0], [0, 0, 8.47]], "born_charges_e": [{"site": "Cu", "mean": 1.05, "tensor": [[1.05, -0.16, -0.06], [-0.06, 1.05, -0.16], [-0.16, -0.06, 1.05]]}, {"site": "Mg", "mean": 2.07, "tensor": [[2.07, 0.69, 0.69], [0.69, 2.07, 0.69], [0.69, 0.69, 2.07]]}, {"site": "Mn", "mean": 3.54, "tensor": [[3.51, 0.71, 0.71], [1.09, 3.56, 1.74], [1.09, 1.74, 3.56]]}, {"site": "O1", "mean": -1.98, "tensor": [[-1.98, 0.6, 0.34], [0.34, -1.98, 0.6], [0.6, 0.34, -1.98]]}, {"site": "O2", "mean": -1.81, "tensor": [[-2.22, -0.12, 0.53], [0.04, -0.92, -0.16], [0.65, -0.11, -2.28]]}], "infrared_active_frequencies_cm-1": [117, 133, 154, 157, 238, 250, 292, 357, 360, 394, 406, 451, 464, 468, 477, 489, 535, 558, 590, 599, 606], "permittivity_that_each_adds": [0.03, 0.0, 0.24, 0.05, 0.0, 0.07, 0.01, 0.38, 0.0, 0.51, 0.0, 0.13, 1.07, 0.33, 0.92, 0.62, 0.18, 0.46, 0.0, 0.01, 0.12], "other_optical_frequencies_cm-1": [94, 101, 106, 113, 121, 128, 137, 156, 161, 182, 209, 230, 241, 248, 252, 266, 310, 314, 368, 371, 380, 398, 409, 451, 455, 462, 464, 469, 469, 470, 470, 482, 489, 492, 503, 509, 520, 541, 552, 553, 569, 575, 579, 584, 594, 611, 614, 634], "highest_polar_longitudinal_frequency_cm-1": 628}, "structure": {"cell": {"a": 8.292}, "sites": [["Cu", "8c", 0.5041, 0.5041, 0.5041], ["Mg", "4a", 0.125, 0.125, 0.125], ["Mn", "12d", 0.125, 0.6218, 0.6282], ["O", "8c", 0.3647, 0.3647, 0.3647], ["O", "24e", 0.1027, 0.877, 0.1083]], "relaxed_in": "r²SCAN+U (U = 1.7 eV on Mn)", "starting_structure": "a calculated one from the Materials Project"}, "ground_state": {"method": "r²SCAN+U", "program": "dft", "energy_above_hull_meV_per_atom": 4, "magnetic_order": "ferrimagnetic"}, "notes_on_the_results": {"notes": ["In r²SCAN+U the gap is under 0.3 eV, so the crystal was relaxed again in PBEsol+U, with a U of 7 eV on Cu and 3.9 eV on Mn. These results are for that crystal, and the structure that is given is the one from which it began. The new cell is 1.0% larger, and its gap on the k-mesh is 0.91 eV.", "The k-mesh may be coarse for the vibrations. It wasn't refined further, since a small error in their forces would change the static permittivity by under 4%.", "The least direct gap is only 0.89 eV in PBEsol+U, whose gaps are usually too narrow, so the electronic permittivity and the figures that grow with it may be too large. In our tests r²SCAN's ε∞ was 7% above measurement in GaAs, but 29% in Cu₂O, whose band edge has d states.", "Of the 5.14 that the ions add to the mean permittivity, 1.07 comes from the vibration at 464 cm⁻¹ (kinetic energy 86% O and 14% Mn), 0.92 from that at 477 cm⁻¹ (71% O, 18% Mg and 11% Mn) and 0.62 from that at 489 cm⁻¹ (89% O and 11% Mn). The lowest vibration that adds 0.1 or more is at 154 cm⁻¹ (67% Cu, 18% Mn and 12% O), and adds 0.24. The polar vibrations' mean frequency, weighted by what each adds and taken over inverse squares, is 377 cm⁻¹. That leaves out those under 154 cm⁻¹, which together add only 0.03.", "The lowest optical vibration's kinetic energy is 77% Cu and 14% Mn, and the highest one's 89% O and 10% Mn.", "With so narrow a gap the electronic permittivity can be far off.", "The structure's symmetry forbids piezoelectricity.", "The remaining notes are on the crystal's structure and ground state.", "The crystal has moments on Cu, which has no U, and in our tests on such compounds so narrow a gap in r²SCAN+U was typically a seventh of HSE06's."]}, "run_times": {"this_property": ["PBEsol+U single point (56 atoms, 3×3×3 k-mesh, spin-polarised): 58 s on 4 vCPUs (Intel Xeon).", "PBEsol+U single point, 2 runs (56 atoms, spin-polarised): 31 s (128 k-points) and 48 s (5×5×5 k-mesh) on 16 vCPUs.", "PBEsol+U relaxation (56 atoms, 32 k-points, spin-polarised, 6 steps): 36 s on 16 vCPUs (Intel Xeon).", "PBEsol+U single point with band energies, 3 runs (56 atoms, 5×5×5 k-mesh, spin-polarised): from 52 s (bands at 2 k-points) to 93 s (bands at 19 k-points) on 16 vCPUs (Intel Xeon), summing to 3.7 min.", "PBEsol+U DFPT Γ-point phonons, permittivity and Born charges with their ground state (56 atoms, 54 k-points, further k-points of its own for the field's response, spin-polarised): 20 min on 16 vCPUs (Intel Xeon).", "Together these used 6.8 vCPU-hours."]}}